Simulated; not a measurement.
{"formula": "Rb2PaTe3O12", "space_group": "R-3m", "property": "electric field gradients and quadrupole couplings", "method": {"name": "r²SCAN", "program": "dft", "known_error": "In our tests on 74 crystals, 83 quadrupole couplings of various elements lay typically 10% from the measured ones, and within 25% four times in five, though small ones can be far off."}, "notes": ["The gradients are for atoms at rest. Vzz is the tensor's principal value of largest size. A coupling is the size of eQVzz/h, for the isotope's tabulated quadrupole moment Q (Stone, IAEA, INDC(NDS)-0833, 2021). A site's number counts its element's sites in the structure's order.", "Spin–orbit coupling is left out, which can move the gradients at and beside Pa and Te. In our tests it moved some heavy elements' by next to nothing, and Bi's in Bi₂Se₃ by over half.", "The remaining notes are on the crystal's structure and ground state.", "Few compounds of Pa have been made, so a missing competing phase is likelier than usual."], "caution": "Some of these results are doubtful; see the notes after them.", "structure": {"cell": {"a": 7.357, "c": 19.043}, "sites": [["Rb", "6c", 0, 0, 0.3873], ["Pa", "3a", 0, 0, 0], ["Te", "9d", 0.5, 0, 0.5], ["O", "18h", 0.1306, 0.8694, 0.183], ["O", "18h", 0.1376, 0.8624, 0.9332]], "relaxed_in": "r²SCAN", "starting_structure": "a calculated one from the Alexandria database"}, "values": {"sites": {"Rb": {"Vzz_1e21_V_per_m2": -0.52, "asymmetry": 0.0, "Vzz_axis": "along c", "isotope": "87Rb", "quadrupole_coupling_size_MHz": 1.68, "highest_NQR_line_MHz": 0.84}, "Pa": {"Vzz_1e21_V_per_m2": null}, "Te": {"Vzz_1e21_V_per_m2": -10.5, "asymmetry": 0.54}, "O1": {"Vzz_1e21_V_per_m2": 15.5, "asymmetry": 0.45, "isotope": "17O", "quadrupole_coupling_size_MHz": 9.59, "highest_NQR_line_MHz": 2.77}, "O2": {"Vzz_1e21_V_per_m2": 10.8, "asymmetry": 0.03, "isotope": "17O", "quadrupole_coupling_size_MHz": 6.67, "highest_NQR_line_MHz": 2.0}}}, "ground_state": {"method": "r²SCAN", "program": "dft", "energy_above_hull_meV_per_atom": 0, "magnetic_order": "none"}, "notes_on_the_results": {"notes": ["In 10²¹ V/m², Vzz comes out as −31.1 (asymmetry 0.00) at Pa. That isn't given as a value, since the f shell may be partly filled, and this calculation can't be relied on for which of its orbitals are filled.", "At Te, O1 and O2, a coarser mesh of k-points may change the gradient by up to a quarter, or by 0.04 × 10²¹ V/m² where it is small.", "The remaining notes are on the crystal's structure and ground state.", "The ground state's Fermi level lies about 0.7 eV above a gap of about 1.8 eV, with 1 electron between them for every 18 atoms.", "By the formula's charges, its Te has a partly filled s shell, so in the real crystal those ions may split into two valences and open a gap. In our tests BaBiO₃, SrBiO₃ and BiO₂ were metals with one Bi site, but had gaps in lower forms with two."]}, "run_times": {"this_property": ["r²SCAN single point with electric field gradients, 2 runs (18 atoms): 11 s (7×7×7 k-mesh) and 14 s (9×9×9 k-mesh) on 16 vCPUs (Intel Xeon)."]}}